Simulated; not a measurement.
{"formula": "Ti3CuO", "space_group": "Cmcm", "property": "electron–phonon coupling and superconductivity", "method": {"name": "Harmonic phonons and their coupling to the electrons by linear response in r²SCAN, without spin–orbit coupling, and then the isotropic Eliashberg equations, with an assumed μ* of 0.13, the conventional value (arXiv:cond-mat/9604124), which we take at the phonons' root mean square energy", "program": "dft", "known_error": "In our tests on 39 superconductors it gave 0.3 to 5.5 times the measured transition temperature, and typically 1.3 times, on 20 its λ was typically 1.5 times the value inferred from experiment, and a few metals that hardly superconduct, or don't, got transitions of up to 12 K."}, "notes": ["The mesh of phonons stands for a supercell 12 Å wide. The electrons' smearing of 0.4 eV, with which the phonons were calculated, can hide a weak charge-density wave. For the sums over the Fermi surface, the phonons and their coupling were interpolated onto a much denser mesh.", "Spin fluctuations are left out, and if they are strong here they would lower the transition, or remove it.", "Our own script gets the gap at 0 K, which is Δ and not 2Δ, from the isotropic transition by Mitrović's fit, the coherence length from that gap, and the penetration depth from λ and the plasma energy, as means over directions for a crystal without defects.", "The remaining notes are on the crystal's structure and ground state.", "r²SCAN binds monovalent Cu in oxides too weakly against divalent Cu and the metal, by about 0.1 eV for each Cu atom in our test against measurement. So it makes Cu₂O unstable against CuO and Cu, though the real one is stable."], "structure": {"cell": {"a": 3.067, "b": 10.353, "c": 8.171}, "sites": [["Ti", "4c", 0, 0.0478, 0.25], ["Ti", "8f", 0, 0.3702, 0.0493], ["Cu", "4c", 0, 0.7468, 0.25], ["O", "4a", 0, 0, 0]], "relaxed_in": "r²SCAN", "starting_structure": "a calculated one, made by putting other elements into a structure from the Materials Project or the Crystallography Open Database and relaxing it with the learned potential PET-OMat"}, "values": {"electron_phonon_coupling_lambda": 0.58, "lambda_by_the_element_that_moves": {"Ti": 0.33, "Cu": 0.23, "O": 0.03}, "three_lowest_branches_share_of_lambda_percent": 38, "most_strongly_coupled_share_of_the_zone_that_gives_half_of_lambda_percent": 40, "superconducting_temperature_K": 2.3, "superconducting_temperature_at_other_mu_star_K": {"0.10": 3.6, "0.16": 1.4}, "superconducting_temperature_anisotropic_K": 2.7, "superconducting_temperature_by_mcmillans_formula_K": 2.8, "superconducting_temperature_by_allen_and_dynes_formula_K": 2.9, "superconducting_gap_meV": 0.36, "gap_spread_percent": 56, "london_penetration_depth_nm": 87, "coherence_length_nm": 85, "sommerfeld_coefficient_with_phonon_enhancement_mJ_per_K2_per_mol_of_formula_units": 14, "states_of_both_spins_at_fermi_level_per_eV_per_atom": 0.77, "plasma_energy_eV": 2.9, "root_mean_square_fermi_speed_1e6_m_per_s": 0.23, "coupling_weighted_logarithmic_mean_phonon_energy_meV": 17, "coupling_weighted_root_mean_square_phonon_energy_meV": 24, "lambda_times_mean_square_phonon_energy_meV2": 330, "phonon_energy_below_which_half_of_lambda_lies_meV": 20, "highest_phonon_energy_meV": 65}, "ground_state": {"method": "r²SCAN", "program": "dft", "energy_above_hull_meV_per_atom": 27, "magnetic_order": "none"}, "notes_on_the_results": {"notes": ["The anisotropic transition temperature is from equations that let the gap vary over the Fermi surface, and follow the density of states away from the Fermi level. At a quarter of that temperature, the middle 90% of the states at the Fermi level have gaps of 0.28 to 0.50 meV, a spread of 56% of their mean.", "With an eighth of the points on the mesh for the Fermi surface, λ comes out within 1%, and the transition within 0.1 K. The full mesh's density of states is within 3% of the converged one. The phonons' own mesh wasn't refined. At q = (0, 0, 0.5), q = (0, 1, 0.5) and q = (0.5, 0.5, 0) in the reciprocal axes of the cell that is given, where a distortion would double the primitive cell, the phonons are merely interpolated, so an instability there could be missed."]}, "run_times": {"this_property": ["r²SCAN single point, 2 runs (10 atoms): 6 s (80 k-points) and 31 s (648 k-points) on 4 vCPUs (Intel Xeon 6975P-C).", "r²SCAN relaxation (10 atoms, 288 k-points, 3 steps): 16 s on 4 vCPUs (Intel Xeon 6975P-C).", "r²SCAN DFPT electron–phonon coupling with its ground state, Boltzmann resistivity and Eliashberg equations (10 atoms, 324 k-points, 12-point q-mesh, 6,144-point fine k- and q-mesh): 2.5 h on 60 vCPUs (Intel Xeon).", "Together these used 150 vCPU-hours."]}}